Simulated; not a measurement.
{"formula": "Ag3HfBr8", "space_group": "C222", "property": "relaxed structure and formation energy", "method": {"name": "r²SCAN+rVV10", "program": "dft"}, "notes": ["The values with spin–orbit coupling rest on a further run, with no atom moved and the spins started along c. All the others leave it out.", "The hull is built from a list of measured and predicted phases of these elements, in the same method. Most of those were relaxed by a learned potential and then loosely by DFT, which in a few left the potential's cell as it was.", "In our tests the cohesive energies of 22 transition metals missed by 0.4 eV per atom on average, and a compound carries its elements' errors in proportion.", "The states at the Fermi level are averaged over about 0.1 eV.", "A label such as Ag1 counts that element's sites, in the structure's order.", "The formation energy is relative to fcc Ag, hcp Hf and solid Br₂.", "Our list of phases has no other structure of this formula, so none was compared.", "Without a U, r²SCAN+rVV10 can turn an insulating oxide or halide with moments into a metal.", "r²SCAN+rVV10 can give a metal moments that are too large, or that the real one lacks, and can choose the wrong order."], "caution": "Some of these results are doubtful; see the notes after them.", "structure": {"cell": {"a": 7.55, "b": 11.301, "c": 7.976}, "sites": [["Ag", "2a", 0, 0, 0], ["Ag", "4k", 0.25, 0.25, 0.7621], ["Hf", "2d", 0, 0, 0.5], ["Br", "4g", 0, 0.2361, 0], ["Br", "4h", 0, 0.2337, 0.5], ["Br", "8l", 0.2509, -0.005, 0.7255]], "relaxed_in": "r²SCAN+rVV10", "before_relaxation": {"source": "a calculated one from the Alexandria database", "space_group": "C222", "cell": {"a": 7.636, "b": 12.225, "c": 8.157}, "sites": [["Ag", "2a", 0, 0, 0], ["Ag", "4k", 0.25, 0.25, 0.7632], ["Hf", "2d", 0, 0, 0.5], ["Br", "4g", 0, 0.2174, 0], ["Br", "4h", 0, 0.2178, 0.5], ["Br", "8l", 0.2482, 0.0079, 0.7213]]}}, "values": {"formation_energy_eV_per_atom": -0.857, "energy_above_hull_meV_per_atom": 29, "cohesive_energy_eV_per_atom": 3.19, "band_gap_eV": 0.0, "states_at_fermi_level_per_eV_per_atom": 0.41, "unenhanced_sommerfeld_coefficient_mJ_per_K2_per_mol_of_atoms": 0.96, "density_g_per_cm3": 5.57, "volume_Å3_per_atom": 28.36, "magnetic_order": "ferromagnetic", "kind_of_order_is_decided_in_this_method": false, "net_moment_μB_per_formula_unit": 0.33, "formation_energy_with_spin_orbit_eV_per_atom": -0.853, "band_gap_with_spin_orbit_eV": 0.0, "states_at_fermi_level_with_spin_orbit_per_eV_per_atom": 0.41, "dimensions_of_bonding": 3, "is_polar": false, "nearest_neighbours_Å": {"Hf–Br": 2.61, "Ag–Br": 2.67}, "neighbours": {"Ag1": "6 Br (2 at 2.67 and 4 at 2.90 Å) [AgBr₆ octahedron, angles 82 to 98°]", "Ag2": "6 Br (2 at 2.68, 2 at 2.82 and 2 at 2.90 Å) [AgBr₆ octahedron, angles 82 to 97°]", "Hf": "6 Br (4 at 2.61 and 2 at 2.64 Å) [HfBr₆ octahedron]", "Br1": "3 Ag (1 at 2.67 and 2 at 2.68 Å)", "Br2": "1 Hf at 2.64 Å and 2 Ag at 2.82 Å", "Br3": "1 Hf at 2.61 Å and 2 Ag at 2.90 Å"}, "shortest_distances_of_other_pairs_Å": {"Ag–Ag": 3.89, "Ag–Hf": 3.99}, "lowest_mixture_of_other_formulas": [{"formula": "Ag3Br4", "space_group": "C2/m", "share_of_atoms": 0.583, "formation_energy_eV_per_atom": -0.397, "structure_is_by_analogy": true}, {"formula": "HfBr4", "space_group": "P2/c", "share_of_atoms": 0.417, "formation_energy_eV_per_atom": -1.57, "structure_is_by_analogy": true}], "energy_above_that_mixture_meV_per_atom": 29}, "notes_on_the_results": {"notes": ["DFT reaches this structure both by itself and after a learned potential has taken the relaxation's first steps. No distortion of lower symmetry was looked for, except any that an order of spins or orbitals brings, so the crystal may be unstable against one.", "Through its 6 Br, Ag1 shares edges with 4 Ag and 2 Hf. Through its 6 Br, Ag2 shares edges with 2 Ag and 2 Hf, and corners with 4 Ag (Ag–Br–Ag 172 to 173°). Through its 6 Br, Hf shares edges with 6 Ag.", "The magnetic order is undecided, since a rougher run with opposed spins, which are slight within the atomic spheres, ended near or below parallel spins and wasn't followed up.", "Its Fermi level lies about 0.6 eV below a gap of about 1.8 eV, with 1 hole between them for every 12 atoms."], "on_the_method": {"known_error": "On compounds with a large volume per atom in our tests, it missed measured formation enthalpies by 0.06 eV per atom and volumes by 1.7% on average. Its competing phases and elements may have used any of our builds. Put on one zero, their energies agreed within 0.13 meV per atom in nine of ten, but about one magnetic run in fifty ended in another state."}}, "run_times": {"relaxation_and_ground_state": ["The learned potential PET-MAD, first guess at the structure, which DFT may not use (12 atoms): 23 s on 4 vCPUs (AMD EPYC).", "r²SCAN+rVV10 single point, 8 runs (12 atoms): from 15 s (60 k-points, light settings) to 38 s (60 k-points, spin-polarised, light settings) on 4 vCPUs (Intel Xeon), summing to 4.2 min.", "r²SCAN+rVV10 single point, 4 runs: from 11 s (12 atoms, 300 k-points) to 30 s (12 atoms, 300 k-points, spin-polarised) on 16 vCPUs (Intel Xeon), summing to 89 s.", "r²SCAN+rVV10 relaxation, 3 runs (12 atoms, spin-polarised): from 6 s (48 k-points, 2 steps) to 19 s (128 k-points, 6 steps) on 16 vCPUs (AMD EPYC), summing to 35 s.", "r²SCAN+rVV10 single point with band energies (12 atoms, 300 k-points, bands at 133 k-points, spin-polarised): 72 s on 16 vCPUs (Intel Xeon).", "r²SCAN+rVV10 single point with density of states (12 atoms, 64 k-points, 512-point k-mesh for the density of states, spin-polarised): 24 s on 16 vCPUs (Intel Xeon).", "r²SCAN+rVV10+SOC single point with density of states (12 atoms, 64 k-points, 512-point k-mesh for the density of states): 66 s on 16 vCPUs (Intel Xeon).", "Together these used 95 vCPU-minutes."]}}